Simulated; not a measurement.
{"formula": "Cu2HgGeTeSe3", "space_group": "Cm", "property": "Seebeck coefficient against doping and temperature", "of": {"carriers": "electrons"}, "method": {"name": "Boltzmann equation at a constant relaxation time, on r²SCAN's bands with spin–orbit coupling and without rVV10", "program": "The DFT code and BoltzTraP2 26.3.1", "known_error": "In our tests on six undoped semimetals at 300 K, it had the wrong sign in four, and missed the measured coefficients by 9 to 177 μV/K. In later tests with the DFT code on ScAs and WSi₂, whose bands overlap by over 1 eV, it had the right signs, and missed their small coefficients by up to 7 μV/K. In our tests on 18 doped crystals with gaps under 1 eV in r²SCAN, it missed 76 measured coefficients by 24 μV/K in the median, and nine in ten by under 100."}, "notes": ["BoltzTraP2 interpolated the bands from 575 k-points that symmetry leaves distinct, and misses further points near the edges by about 1 meV.", "Each mass is that of one parabolic band with as many electrons and the same conductivity or Seebeck coefficient. Those are of the electrons alone, and count the undoped crystal's own among them.", "The values without an axis are for grains of all orientations side by side. In so low a symmetry the axes are the conductivity's principal ones, which are found anew at each doping and temperature.", "While one sign of carrier conducts, the coefficient depends on how the relaxation time changes with energy, and not on its length. The second set of values has scattering in proportion to the density of states, which in doped crystals missed measurements by more, nearly always falling short, and sometimes had the wrong sign. Among undoped semimetals it had the measured sign in CoSi, NbP, NbAs, TaAs and ScAs, but on r²SCAN's bands not in Fe₂VAl.", "Doping only moves the Fermi level in the static crystal's bands, which is crude at 10²¹ per cm³. Phonon drag and polarons are left out, and whether the crystal can be so doped or so heated isn't calculated.", "The remaining notes are on the crystal's structure and ground state.", "r²SCAN+rVV10 puts Cu's and Ag's filled d levels too high, so such a compound's gap is typically 0.6 to 1.1 eV too narrow, and can close."], "caution": "Some of these results are doubtful; see the notes after them.", "structure": {"cell": {"a": 8.31, "b": 8.282, "c": 6.941, "beta": 126.05}, "sites": [["Cu", "4b", 0, 0.236, 0], ["Hg", "2a", 0.49, 0, 0.483], ["Ge", "2a", 0.9752, 0, 0.4796], ["Te", "2a", 0.3611, 0, 0.7716], ["Se", "2a", 0.8885, 0, 0.7549], ["Se", "4b", 0.3536, 0.2706, 0.2137]], "relaxed_in": "r²SCAN+rVV10", "starting_structure": "a calculated one from the Open Quantum Materials Database"}, "values": {"net_doping_per_cm3": [1e+18, 1e+19, 1e+20, 1e+21], "seebeck_coefficient_microvolt_per_K": {"300 K": [-51, -86, -44, null], "600 K": [-55, -75, -86, null], "900 K": [-55, -67, -110, null]}, "seebeck_coefficient_with_scattering_by_density_of_states_microvolt_per_K": {"300 K": [-92, -71, -2, null], "600 K": [-86, -78, -19, null], "900 K": [-76, -73, -37, null]}, "seebeck_coefficient_by_axis_microvolt_per_K": {"best conducting": {"300 K": [-51, -87, -44, null], "600 K": [-52, -74, -87, null], "900 K": [-50, -62, -108, null]}, "second": {"300 K": [-72, -89, -43, null], "600 K": [-82, -95, -86, null], "900 K": [-83, -91, -114, null]}, "third": {"300 K": [-26, -78, -44, null], "600 K": [-29, -55, -86, null], "900 K": [-32, -45, -104, null]}}, "conductivity_over_relaxation_time_1e18_per_ohm_m_s": {"300 K": [1.5, 2.0, 12, null], "600 K": [3.6, 3.9, 11, null], "900 K": [6.6, 6.9, 12, null]}, "conductivity_over_relaxation_time_by_axis_1e18_per_ohm_m_s": {"best conducting": {"300 K": [1.7, 2.4, 14, null], "600 K": [4.3, 4.7, 14, null], "900 K": [8.1, 8.4, 14, null]}, "second": {"300 K": [1.6, 2.2, 12, null], "600 K": [3.5, 3.9, 11, null], "900 K": [6.3, 6.6, 12, null]}, "third": {"300 K": [1.2, 1.6, 9.2, null], "600 K": [3.0, 3.2, 9.0, null], "900 K": [5.6, 5.7, 9.4, null]}}, "undoped_seebeck_coefficient_microvolt_per_K": {"300 K": -45, "600 K": -52, "900 K": -54}, "undoped_seebeck_coefficient_with_scattering_by_density_of_states_microvolt_per_K": {"300 K": -94, "600 K": -87, "900 K": -77}, "undoped_seebeck_coefficient_by_axis_microvolt_per_K": {"best conducting": {"300 K": -44, "600 K": -49, "900 K": -49}, "second": {"300 K": -67, "600 K": -80, "900 K": -82}, "third": {"300 K": -19, "600 K": -26, "900 K": -30}}, "undoped_conductivity_over_relaxation_time_1e18_per_ohm_m_s": {"300 K": 1.5, "600 K": 3.6, "900 K": 6.6}, "undoped_conductivity_over_relaxation_time_by_axis_1e18_per_ohm_m_s": {"best conducting": {"300 K": 1.7, "600 K": 4.3, "900 K": 8.1}, "second": {"300 K": 1.5, "600 K": 3.4, "900 K": 6.2}, "third": {"300 K": 1.2, "600 K": 3.0, "900 K": 5.6}}, "undoped_carriers_of_each_sign_per_cm3": {"300 K": 7.2e+18, "600 K": 2e+19, "900 K": 4.3e+19}, "fermi_level_above_the_conduction_band_bottom_eV": {"300 K": [0.06, 0.09, 0.29, null], "600 K": [0.1, 0.11, 0.27, null], "900 K": [0.13, 0.14, 0.25, null]}, "conductivity_mass_in_electron_masses": {"300 K": [0.18, 0.18, 0.24, null], "600 K": [0.2, 0.21, 0.25, null], "900 K": [0.24, 0.24, 0.27, null]}, "seebeck_mass_in_electron_masses": {"300 K": [0.22, 0.23, 0.32, null], "600 K": [0.26, 0.26, 0.34, null], "900 K": [0.31, 0.32, 0.37, null]}, "highest_power_factor_over_relaxation_time_1e10_W_per_m_K2_s": {"300 K": 2.7, "600 K": 10, "900 K": 20}, "doping_at_that_power_factor_per_cm3": {"300 K": 3e+20, "600 K": 3e+20, "900 K": 3e+20}, "seebeck_coefficient_at_that_power_factor_microvolt_per_K": {"300 K": -33, "600 K": -61, "900 K": -83}, "with_a_coefficient_of_at_least_100_microvolt_per_K": {"highest_power_factor_over_relaxation_time_1e10_W_per_m_K2_s": {"900 K": 18}, "doping_at_that_power_factor_per_cm3": {"900 K": 2e+20}, "seebeck_coefficient_at_that_power_factor_microvolt_per_K": {"900 K": -101}}, "overlap_of_these_bands_eV": 0.06}, "ground_state": {"method": "r²SCAN+rVV10", "program": "dft", "energy_above_hull_meV_per_atom": 25, "magnetic_order": "none"}, "notes_on_the_results": {"notes": ["The undoped crystal's own electrons and holes change the coefficient by 10 μV/K or more up to 10¹⁹ per cm³ at 300 K, up to 10¹⁹ at 600 K and up to 10²⁰ at 900 K, and the second set's often at heavier doping and lower temperature too. Those values hang on the overlap, and on giving electrons and holes the same relaxation time. r²SCAN can close a real gap. HSE06 gives these bands a gap of 0.38 eV.", "The bands have an overlap of 0.06 eV, against a gap or overlap of under 0.05 eV without spin–orbit coupling. A narrow gap or an overlap can change much with the method, and these results with it.", "Within 0.3 eV of their bottom, the conduction bands have minima at the zone-boundary point k = (0, 1, 0) (one valley), at Γ (one valley, 0.06 eV higher) and at the zone-boundary point k = (1, 0, −0.5) (one valley, 0.29 eV higher). Here k is in the reciprocal axes of the conventional cell. Valleys with a barrier of under 15 meV between them count as one.", "If the real crystal has a gap, even HSE06 may leave it too narrow or closed, since the structure was relaxed without one, which can move the bonds that set it.", "The undoped values hang on the overlap, and the coefficient above all on the assumption that electrons and holes have the same relaxation time.", "A null Seebeck coefficient at one doping is where the Fermi level would lie over 0.5 eV beyond the overlap, which wasn't calculated.", "The highest power factor is sought among the dopings of 10¹⁷ to 10²¹ per cm³ that give the coefficient the carriers' own sign, and leave the Fermi level within 0.5 eV of the overlap. At 300, 600 and 900 K its coefficient is under 100 μV/K in size, so the carriers' own conduction of heat would leave a poor thermoelectric."]}, "run_times": {"this_property": ["r²SCAN single point (8 atoms, 60 k-points): 14 s on 4 vCPUs (AMD EPYC).", "r²SCAN single point (8 atoms, 420 k-points): 17 s on 16 vCPUs (AMD EPYC).", "r²SCAN single point with band energies, 2 runs (8 atoms, 245 k-points): 28 s (bands at 294 k-points) and 62 s (bands at 1,052 k-points) on 16 vCPUs (AMD EPYC).", "r²SCAN single point with band energies, 2 runs (8 atoms, 245 k-points): 32 s (bands at 9 k-points) and 44 s (bands at 11 k-points) on 4 vCPUs (AMD EPYC).", "r²SCAN+SOC single point with band energies, 4 runs (8 atoms, 245 k-points): from 52 s (bands at 63 k-points) to 2.1 min (bands at 259 k-points) on 16 vCPUs (AMD EPYC), summing to 6.2 min.", "BoltzTraP2, band interpolation and Boltzmann transport (8 atoms, 12 bands, 575 irreducible k-points): 27 s on 4 vCPUs (Intel Xeon).", "BoltzTraP2, band interpolation and search for valleys (8 atoms, 12 bands, 575 irreducible k-points): 24 s on 4 vCPUs (Intel Xeon).", "Together these used 2.3 vCPU-hours."]}}